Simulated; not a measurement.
{"formula": "La3PbC", "space_group": "Pm-3m", "property": "electric field gradients and quadrupole couplings", "method": {"name": "r²SCAN", "program": "dft", "known_error": "In our tests on 74 crystals, 83 quadrupole couplings of various elements lay typically 10% from the measured ones, and within 25% four times in five, though small ones can be far off."}, "notes": ["The gradients are for atoms at rest. Vzz is the tensor's principal value of largest size. A coupling is the size of eQVzz/h, for the isotope's tabulated quadrupole moment Q (Stone, IAEA, INDC(NDS)-0833, 2021).", "Spin–orbit coupling is left out, which can move the gradients at and beside Pb. In our tests it moved some heavy elements' by next to nothing, and Bi's in Bi₂Se₃ by over half."], "values": {"sites": {"La": {"Vzz_1e21_V_per_m2": -36.2, "asymmetry": 0.0, "Vzz_axis": "along ⟨100⟩ (towards a neighbouring C)", "isotope": "139La", "quadrupole_coupling_size_MHz": 180, "highest_NQR_line_MHz": 38.6}, "Pb": {"Vzz_1e21_V_per_m2": 0.0}, "C": {"Vzz_1e21_V_per_m2": 0.0}}}, "structure": {"cell": {"a": 5.24}, "sites": [["La", "3c", 0, 0.5, 0.5], ["Pb", "1a", 0, 0, 0], ["C", "1b", 0.5, 0.5, 0.5]], "relaxed_in": "r²SCAN", "starting_structure": "a calculated one from the Materials Project"}, "ground_state": {"method": "r²SCAN", "program": "dft", "energy_above_hull_meV_per_atom": 0, "magnetic_order": "none"}, "notes_on_the_results": {"notes": ["Among the atoms of La, Vzz lies along 3 different directions."]}, "run_times": {"this_property": ["r²SCAN single point with electric field gradients, 2 runs (5 atoms): 10 s (1,372 k-points) and 13 s (2,916 k-points) on 4 vCPUs (AMD EPYC)."]}}